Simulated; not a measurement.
{"formula": "ZnPd3O6", "space_group": "Cmmm", "property": "elastic stiffness", "method": {"name": "r²SCAN, from the stresses under strains of about 1% with the atoms relaxed, at 0 K", "program": "dft", "known_error": "In our tests of r²SCAN on semiconductors and insulators without moments, the bulk modulus was typically 6% from the measured one (167 crystals), and the shear modulus 4%, mostly too high (57)."}, "notes": ["The constants are the independent ones, in Voigt's notation, with x along a and y in the plane of a and b.", "The first three moduli are a polycrystal's, as Hill's means of Reuss's and Voigt's bounds, and they give the sound speeds and the Debye temperature. The hydrostatic bulk modulus is a single crystal's, in the limit of zero pressure. The minimum conductivity is Cahill's estimate of what vibrations alone would carry in the same solid fully disordered, at high temperature, and isn't the crystal's.", "An elastically stable crystal can still have unstable vibrations.", "The remaining notes are on the crystal's structure and ground state.", "The gap of an oxide of Zn, Cd, In or tetravalent Sn in r²SCAN is often half the real one."], "caution": "Some of these results are doubtful; see the notes after them.", "values": {"bulk_modulus_GPa": 202, "shear_modulus_GPa": 54.9, "young_modulus_GPa": 151, "poisson_ratio": 0.38, "elastically_stable": true, "elastic_constants_GPa": {"C11": 333, "C12": 146, "C13": 123, "C22": 358, "C23": 144, "C33": 312, "C44": 9.9, "C55": 65.5, "C66": 105}, "density_g_per_cm3": 7.28, "hydrostatic_bulk_modulus_GPa": 202, "bulk_modulus_bounds_GPa": [202, 203], "shear_modulus_bounds_GPa": [34.3, 75.5], "universal_anisotropy_index": 6.0, "bulk_over_shear_modulus": 3.69, "young_moduli_along_x_y_z_GPa": [258, 264, 239], "linear_compressibilities_along_x_y_z_per_TPa": [1.72, 1.32, 1.92], "longitudinal_sound_speed_km_per_s": 6.15, "transverse_sound_speed_km_per_s": 2.75, "mean_sound_speed_km_per_s": 3.1, "debye_temperature_K": 415, "minimum_lattice_thermal_conductivity_W_per_m_K": 1.3}, "structure": {"cell": {"a": 7.117, "b": 9.905, "c": 3.112}, "sites": [["Zn", "2a", 0, 0, 0], ["Pd", "2b", 0.5, 0, 0], ["Pd", "4f", 0.25, 0.25, 0.5], ["O", "4j", 0, 0.15, 0.5], ["O", "8p", 0.2085, 0.3731, 0]], "relaxed_in": "r²SCAN", "starting_structure": "a calculated one from the Open Quantum Materials Database"}, "ground_state": {"method": "r²SCAN", "program": "dft", "energy_above_hull_meV_per_atom": 0, "magnetic_order": "none"}, "notes_on_the_results": {"notes": ["The crystal is so anisotropic that its polycrystal's shear modulus, and what follows from that, is only a rough guide."]}, "run_times": {"this_property": ["r²SCAN relaxation in a fixed cell for the elastic constants, 6 runs (10 atoms, 2,662 k-points): from 1.9 min (4 steps) to 2.3 min (5 steps) on 16 vCPUs (AMD EPYC), summing to 13 min."]}}